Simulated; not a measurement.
{"material": "amorphous SiO₂/largely crystalline HfO₂ with an oxide layer of 50% Nd and 50% Sc, at 3.6×10¹⁴ cations/cm²", "family": "thinner and thicker dipole layers between amorphous silica and largely crystalline hafnia", "design": {"dopant": "Sc", "codopant": "Nd", "share": 50, "cations": 4}, "added_cations_1e14_per_cm2": {"Nd": 1.81, "Sc": 1.81}, "method": "Learned potentials made this structure. NEP89 quenched the two films, and PET-MAD relaxed them, and then, with every mass set to 25 u, melted the middle of the stack at 5000 K, held it at 3200 K for 4.5 ps, cooled it to 1400 K in 9 ps and then to 100 K, and relaxed it. r²SCAN in our DFT code at 500 eV (PAW, Γ point, dipole correction) then relaxed it for up to 12 steps, towards 0.12 eV/Å. Atoms tagged 0 stayed where the potentials put them, and those tagged 2 moved as one body. The undoped stacks' and crystalline oxides' values were calculated beforehand in our DFT code, with the same PAW files. A threshold shift is the vacuum step of a blank, which is the same stack with a layer of HfO₂, less this stack's. The learned potential is poor for open 4f shells, so it melted La in place of Nd, and only the DFT relaxation tells the two apart. There Nd is trivalent, with its 4f electrons held in the core, so their levels are left out of the gap. The blank's layer has as many cations as this one. What HSE06 adds to the blank is taken from a blank with eight. No cell was tested for whether bonds still join the silica to the hafnia.", "check_against_measurements": "At this dose the method failed its check. With La, Al and Y, mean shifts from the blank were 0.165 V off, where predicting no shift gives 0.166, though the three came out in the measured order. From the stack with no layer, which wasn't the check's zero, they were 0.05 V off. The measured values were interpolated or scaled from other doses, and the other elements and quantities are unchecked at this one. No measured shift was compared for Nd. Measured with Sc alone, in other stacks: −0.05 V for a whole film of its oxide, with fixed charge taken out (Adachi et al., ECS Transactions 11(4), 157, 2007).", "limits": "There is no silicon channel, gate metal or fixed charge, and the layer was put at the interface by hand. The potentials have no explicit long-range electrostatics. PET-MAD's energies favour large dipoles more than r²SCAN's do, so it probably exaggerates differences between layers. The slab's free faces can set its gap. The melt's height is fixed by an assumed volume for each oxide, which the added thickness mostly repeats.", "note": "This is one small glass. Its step scatters from glass to glass by 0.6 to 1.2 V, depending on the layer, so only the mean of many is a prediction. A state's shares are as our DFT code divides it among the atoms, and another division would give other shares.", "caution": "Some of these results are doubtful; see the notes after them.", "zero_of_the_shifts": "The blank only adds HfO₂ to HfO₂, which should shift nothing, yet its vacuum step lies 0.21 ± 0.05 V from that of the stack with no layer, for an unknown cause. So the zero of these shifts is unsure by about that much, and those from the blank were mostly more negative than the measured ones.", "threshold_shift_of_all_cells_V": {"mean": -0.239, "standard_error": 0.07, "cells": 127, "mean_from_the_stack_with_no_layer": -0.028}, "r2SCAN": {"vacuum_step_hafnia_less_silica_eV": -1.466, "slab_gap_eV": 4.167, "highest_filled_state_shares": {"O": 0.95, "Si": 0.01, "Hf": 0.03, "Sc": 0.01, "Nd": 0.0}, "lowest_empty_state_shares": {"O": 0.39, "Si": 0.0, "Hf": 0.6, "Sc": 0.0, "Nd": 0.0}, "threshold_shift_V": 0.091, "largest_force_left_eV_per_angstrom": 0.104, "dopants": {"Nd": {"effective_coordination_number": 4.89, "oxygen_bond_angstrom": 2.348, "share_of_its_oxygens_on_Si": 0.77, "share_of_its_oxygens_on_Hf": 0.31}, "Sc": {"effective_coordination_number": 5.09, "oxygen_bond_angstrom": 2.055, "share_of_its_oxygens_on_Si": 0.4, "share_of_its_oxygens_on_Hf": 0.7}}, "Si_O_Si_bridges": 41, "oxygens_on_one_Si": 14, "O_O_bonds": 0}, "structure_from_the_learned_potentials": {"cell_angstrom": [10.5, 10.5, 28.0], "elements": "O O O O Si O Si O O O O O Si O O Si Si Si O Si Si O O O Si O Si O O Si O O O Si O O O O O Si Si O O Si O O O O O Si Si O O O O O O Si Si O Si O O O Si Si O O Si O O Si O Hf Hf O O O O O O O O O O O O Hf O O Hf Hf O O O Hf Hf O O Hf O Hf Hf O Hf Hf Hf Hf O O Hf O Hf O O O O O O O O O O Hf O O O O Hf Hf Hf Hf O O O O Hf O Hf O O Hf O O O Sc Sc Nd O Nd O O O O", "tags": "0100111100100001010001101111000100100000111011001000101111110001101011012121122222111221122212221112111211211122221211112111212221121222222121111111111111", "positions_angstrom": [[7.958, 3.794, 7.796], [6.288, 8.703, 10.181], [5.118, 6.359, 5.496], [9.864, 5.05, 6.245], [2.837, 9.799, 9.619], [0.784, 2.955, 9.926], [4.488, 3.876, 10.562], [7.833, 0.31, 10.35], [9.252, 0.925, 7.948], [0.346, 1.408, 5.815], [4.491, 5.137, 11.634], [6.62, 9.999, 7.81], [1.799, 3.466, 8.759], [5.679, 4.941, 7.585], [5.818, 0.955, 5.637], [1.203, 8.417, 11.752], [1.825, 1.175, 6.492], [2.848, 7.669, 14.041], [1.164, 7.209, 6.703], [4.845, 2.131, 6.188], [5.746, 4.946, 5.952], [5.982, 3.81, 9.826], [7.854, 0.848, 15.344], [1.703, 10.051, 6.498], [0.981, 1.494, 10.611], [7.722, 9.08, 16.629], [7.952, 7.107, 12.198], [6.511, 6.473, 12.52], [5.318, 7.782, 7.826], [0.31, 5.913, 7.277], [3.46, 8.271, 6.151], [4.327, 2.588, 11.458], [8.858, 8.914, 8.977], [5.643, 9.071, 8.759], [2.599, 9.098, 11.076], [2.117, 8.838, 8.576], [7.311, 4.863, 5.488], [4.976, 3.59, 5.436], [1.847, 2.175, 7.78], [2.095, 8.552, 6.978], [9.51, 7.516, 9.612], [8.509, 6.779, 10.691], [10.369, 0.402, 10.176], [9.296, 1.217, 6.318], [8.923, 6.622, 13.446], [3.244, 3.903, 9.444], [4.357, 10.012, 9.077], [9.771, 6.56, 8.302], [7.92, 8.767, 12.245], [6.4, 3.652, 8.269], [5.002, 7.804, 6.226], [8.697, 2.614, 5.742], [0.362, 7.789, 10.498], [8.28, 0.032, 5.769], [0.351, 9.411, 12.66], [7.895, 3.699, 15.022], [0.558, 0.713, 15.388], [9.048, 0.026, 9.301], [6.976, 9.75, 11.266], [2.83, 1.306, 14.378], [6.719, 10.214, 6.173], [3.318, 1.574, 5.914], [5.481, 2.404, 7.698], [2.783, 10.126, 16.573], [8.668, 2.251, 15.237], [8.514, 4.124, 6.3], [2.369, 0.812, 9.972], [6.064, 8.851, 5.548], [5.15, 5.697, 13.027], [5.935, 10.464, 12.187], [1.253, 4.799, 8.009], [3.502, 0.052, 15.169], [6.31, 2.379, 20.74], [8.952, 9.314, 18.371], [7.775, 2.376, 22.133], [6.807, 2.435, 17.068], [5.054, 5.921, 16.903], [1.057, 5.879, 20.744], [1.057, 9.383, 20.74], [1.06, 2.382, 20.75], [9.033, 9.392, 20.543], [3.821, 7.633, 22.499], [7.729, 0.484, 18.451], [4.18, 6.791, 13.773], [3.344, 9.254, 14.126], [6.627, 4.124, 22.562], [3.784, 9.393, 20.544], [1.044, 0.638, 17.344], [1.834, 2.524, 17.393], [3.819, 4.131, 22.51], [5.197, 7.627, 21.034], [7.78, 5.876, 22.132], [7.714, 7.553, 18.694], [1.382, 7.632, 22.552], [9.035, 2.38, 20.551], [5.191, 0.629, 21.032], [5.923, 4.164, 16.119], [5.02, 0.753, 18.625], [7.562, 5.983, 16.333], [10.441, 0.632, 21.035], [2.494, 0.545, 18.811], [6.367, 7.531, 17.239], [3.766, 9.493, 18.415], [6.632, 7.627, 22.558], [3.748, 5.946, 18.449], [6.44, 0.374, 16.77], [7.78, 9.38, 22.129], [3.702, 2.344, 18.328], [10.199, 0.561, 18.849], [5.036, 0.501, 15.302], [2.529, 5.879, 22.129], [6.307, 9.378, 20.744], [2.528, 2.38, 22.138], [9.067, 4.131, 22.506], [4.501, 4.131, 18.981], [1.376, 0.629, 22.561], [10.101, 4.118, 18.814], [5.21, 9.146, 17.012], [2.575, 7.845, 18.35], [9.491, 2.484, 16.713], [9.066, 0.628, 22.508], [10.258, 7.528, 18.89], [5.504, 4.641, 14.209], [8.796, 5.805, 18.469], [6.624, 0.629, 22.558], [10.043, 5.971, 16.728], [3.818, 0.632, 22.506], [1.379, 4.133, 22.564], [10.444, 7.632, 21.03], [8.366, 2.494, 18.455], [1.062, 7.388, 17.166], [10.443, 4.128, 21.038], [10.49, 9.19, 16.936], [9.034, 5.882, 20.546], [9.072, 7.633, 22.5], [3.787, 5.877, 20.546], [2.528, 9.384, 22.128], [3.784, 2.384, 20.552], [5.192, 4.125, 21.037], [7.516, 4.322, 18.591], [6.308, 5.875, 20.747], [9.073, 5.362, 14.997], [5.028, 7.576, 18.932], [2.005, 5.481, 17.59], [1.282, 1.697, 12.163], [0.674, 4.073, 17.029], [0.966, 2.208, 14.079], [3.828, 0.706, 12.281], [4.355, 3.098, 16.603], [9.522, 9.8, 14.432], [0.236, 4.15, 14.975], [1.889, 7.346, 12.759], [9.491, 1.939, 13.88], [1.965, 7.407, 15.375]]}, "structure_after_r2SCAN": {"cell_angstrom": [10.5, 10.5, 28.0], "elements": "O O O O Si O Si O O O O O Si O O Si Si Si O Si Si O O O Si O Si O O Si O O O Si O O O O O Si Si O O Si O O O O O Si Si O O O O O O Si Si O Si O O O Si Si O O Si O O Si O Hf Hf O O O O O O O O O O O O Hf O O Hf Hf O O O Hf Hf O O Hf O Hf Hf O Hf Hf Hf Hf O O Hf O Hf O O O O O O O O O O Hf O O O O Hf Hf Hf Hf O O O O Hf O Hf O O Hf O O O Sc Sc Nd O Nd O O O O", "tags": "0100111100100001010001101111000100100000111011001000101111110001101011012121122222111221122212221112111211211122221211112111212221121222222121111111111111", "positions_angstrom": [[7.958, 3.794, 7.796], [6.298, 8.682, 10.166], [5.118, 6.359, 5.496], [9.864, 5.05, 6.245], [2.843, 9.799, 9.598], [0.771, 2.944, 9.905], [4.479, 3.837, 10.512], [7.849, 0.292, 10.367], [9.252, 0.925, 7.948], [0.346, 1.408, 5.815], [4.462, 5.149, 11.498], [6.62, 9.999, 7.81], [1.799, 3.466, 8.759], [5.679, 4.941, 7.585], [5.818, 0.955, 5.637], [1.233, 8.318, 11.66], [1.825, 1.175, 6.492], [2.809, 7.442, 13.832], [1.164, 7.209, 6.703], [4.845, 2.131, 6.188], [5.746, 4.946, 5.952], [5.991, 3.771, 9.822], [7.749, 0.531, 15.046], [1.703, 10.051, 6.498], [0.996, 1.46, 10.527], [7.635, 8.725, 16.303], [7.927, 7.066, 12.146], [6.518, 6.373, 12.478], [5.318, 7.782, 7.826], [0.31, 5.913, 7.277], [3.46, 8.271, 6.151], [4.289, 2.589, 11.446], [8.858, 8.914, 8.977], [5.643, 9.071, 8.759], [2.593, 9.132, 11.061], [2.117, 8.838, 8.576], [7.311, 4.863, 5.488], [4.976, 3.59, 5.436], [1.847, 2.175, 7.78], [2.095, 8.552, 6.978], [9.506, 7.516, 9.585], [8.502, 6.774, 10.652], [10.393, 0.357, 10.132], [9.296, 1.217, 6.318], [8.921, 6.569, 13.372], [3.255, 3.878, 9.389], [4.357, 10.012, 9.077], [9.771, 6.56, 8.302], [7.863, 8.726, 12.25], [6.4, 3.652, 8.269], [5.002, 7.804, 6.226], [8.697, 2.614, 5.742], [0.394, 7.757, 10.39], [8.28, 0.032, 5.769], [0.359, 9.208, 12.631], [7.789, 3.387, 14.724], [0.427, 0.416, 15.196], [9.044, 0.016, 9.294], [6.949, 9.741, 11.255], [2.72, 1.067, 14.245], [6.719, 10.214, 6.173], [3.318, 1.574, 5.914], [5.481, 2.404, 7.698], [2.691, 9.79, 16.32], [8.552, 1.938, 14.927], [8.514, 4.124, 6.3], [2.394, 0.822, 9.889], [6.064, 8.851, 5.548], [5.143, 5.571, 12.91], [5.884, 10.462, 12.132], [1.253, 4.799, 8.009], [3.397, -0.227, 14.942], [6.175, 2.015, 20.424], [8.831, 8.954, 18.061], [7.64, 2.012, 21.817], [6.681, 2.064, 16.784], [4.96, 5.57, 16.624], [0.922, 5.515, 20.428], [0.922, 9.019, 20.424], [0.925, 2.018, 20.434], [8.898, 9.028, 20.227], [3.686, 7.269, 22.183], [7.62, 0.12, 18.141], [4.194, 6.623, 13.722], [3.245, 9.033, 13.868], [6.492, 3.76, 22.246], [3.649, 9.029, 20.228], [0.956, 0.278, 17.105], [1.717, 2.18, 17.134], [3.684, 3.767, 22.194], [5.062, 7.263, 20.718], [7.645, 5.512, 21.816], [7.588, 7.211, 18.388], [1.247, 7.268, 22.236], [8.9, 2.016, 20.235], [5.056, 0.265, 20.716], [5.847, 3.828, 15.874], [4.917, 0.395, 18.304], [7.474, 5.664, 16.048], [10.306, 0.268, 20.719], [2.398, 0.179, 18.555], [6.252, 7.188, 16.92], [3.675, 9.133, 18.111], [6.498, 7.263, 22.242], [3.636, 5.592, 18.137], [6.343, 0.02, 16.46], [7.645, 9.017, 21.813], [3.606, 1.993, 18.006], [10.069, 0.204, 18.555], [4.932, 0.223, 15.032], [2.394, 5.515, 21.813], [6.172, 9.014, 20.428], [2.393, 2.016, 21.822], [8.932, 3.767, 22.19], [4.396, 3.774, 18.671], [1.24, 0.265, 22.246], [9.958, 3.768, 18.523], [5.104, 8.796, 16.679], [2.467, 7.493, 18.053], [9.345, 2.194, 16.416], [8.932, 0.264, 22.192], [10.137, 7.174, 18.585], [5.465, 4.412, 13.987], [8.662, 5.46, 18.162], [6.489, 0.265, 22.242], [9.929, 5.622, 16.45], [3.682, 0.268, 22.19], [1.244, 3.769, 22.248], [10.31, 7.268, 20.715], [8.238, 2.142, 18.146], [0.957, 7.031, 16.885], [10.308, 3.764, 20.722], [10.376, 8.83, 16.637], [8.899, 5.518, 20.231], [8.936, 7.269, 22.184], [3.652, 5.513, 20.23], [2.393, 9.02, 21.812], [3.649, 2.02, 20.236], [5.057, 3.761, 20.722], [7.37, 3.981, 18.22], [6.173, 5.511, 20.431], [8.965, 5.067, 14.722], [4.914, 7.229, 18.615], [1.889, 5.132, 17.292], [1.344, 1.596, 12.063], [0.548, 3.724, 16.759], [0.856, 1.942, 13.933], [3.787, 0.684, 12.208], [4.248, 2.783, 16.298], [9.417, 9.476, 14.306], [0.119, 3.851, 14.708], [1.949, 7.12, 12.489], [9.409, 1.613, 13.603], [1.877, 7.134, 15.118]]}, "notes_on_the_results": {"known_limit": "Where our DFT code holds a lanthanide's 4f shell in the core, it uses pslibrary's PAW files with an added f projector. That projector was set by agreement with VASP, so a repeat in VASP isn't wholly independent. "}, "run_times": ["melt and quench of 2 cells with the learned potential PET-MAD, 64 runs (154 atoms): 2,997 to 4,966 s each on 4 vCPUs (AMD EPYC, Intel Xeon).", "r²SCAN relaxation in our DFT code, 128 runs (154 atoms): 98 to 805 s each on 16 vCPUs (AMD EPYC, Intel Xeon).", "HSE06 single point in our DFT code, 4 runs (154 atoms): 372 to 585 s each on 16 vCPUs (AMD EPYC)."]}